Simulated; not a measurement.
{"formula": "Ba2BiGeS5", "space_group": "Cmc2_1", "property": "relaxed structure and formation energy", "method": {"name": "r²SCAN+rVV10", "program": "dft"}, "notes": ["A learned potential took the relaxation's first steps, and DFT finished it. No distortion of lower symmetry was looked for, except any that an order of spins or orbitals brings, so the crystal may be unstable against one.", "The values with spin–orbit coupling rest on a further run, with no atom moved. All the others leave it out. In our tests on four compounds of Pb, formation energies lay 0.12 eV per atom below measured enthalpies on average without the coupling, and 0.03 below with it.", "The hull is built from a list of measured and predicted phases of these elements, in the same method. Most of those were relaxed by a learned potential and then loosely by DFT, which in a few left the potential's cell as it was.", "Without spin–orbit coupling, which lowers free atoms of Tl, Pb, Bi and Po, the cohesive energy is too high.", "The states at the Fermi level are averaged over about 0.1 eV.", "A label such as Ba1 counts that element's sites, in the structure's order.", "Our list of phases has no other structure of this formula, so none was compared."], "structure": {"cell": {"a": 4.358, "b": 17.699, "c": 12.523}, "sites": [["Ba", "4a", 0, 0.114, 0], ["Ba", "4a", 0, 0.1283, 0.3595], ["Bi", "4a", 0, 0.2041, 0.6561], ["Ge", "4a", 0, 0.4518, 0.2568], ["S", "4a", 0, 0.0286, 0.6872], ["S", "4a", 0, 0.2927, 0.0143], ["S", "4a", 0, 0.3242, 0.3124], ["S", "4a", 0, 0.3489, 0.6787], ["S", "4a", 0, 0.4947, 0.9204]], "relaxed_in": "r²SCAN+rVV10", "before_relaxation": {"source": "a calculated one from the Alexandria database", "space_group": "Cmc2_1", "cell": {"a": 4.364, "b": 18.026, "c": 12.856}, "sites": [["Ba", "4a", 0, 0.1159, 0], ["Ba", "4a", 0, 0.128, 0.3566], ["Bi", "4a", 0, 0.2033, 0.6533], ["Ge", "4a", 0, 0.4502, 0.2564], ["S", "4a", 0, 0.0289, 0.6845], ["S", "4a", 0, 0.2934, 0.014], ["S", "4a", 0, 0.3249, 0.3092], ["S", "4a", 0, 0.3476, 0.6771], ["S", "4a", 0, 0.4959, 0.9163]]}}, "values": {"formation_energy_eV_per_atom": -1.392, "energy_above_hull_meV_per_atom": 44, "cohesive_energy_eV_per_atom": 4.33, "band_gap_eV": 0.0, "states_at_fermi_level_per_eV_per_atom": 0.04, "unenhanced_sommerfeld_coefficient_mJ_per_K2_per_mol_of_atoms": 0.09, "density_g_per_cm3": 4.93, "volume_Å3_per_atom": 26.83, "magnetic_order": "none", "formation_energy_with_spin_orbit_eV_per_atom": -1.357, "band_gap_with_spin_orbit_eV": 0.0, "states_at_fermi_level_with_spin_orbit_per_eV_per_atom": 0.1, "dimensions_of_bonding": 3, "is_polar": true, "nearest_neighbours_Å": {"Ge–S": 2.26, "Bi–S": 2.58, "Ba–S": 3.17}, "neighbours": {"Ba1 and Ba2": "8 S at 3.17 to 3.52 Å", "Bi": "6 S at 2.58 to 3.13 Å [BiS₆ octahedron, uneven bonds, angles 76 to 102°]", "Ge": "4 S (1 at 2.26, 1 at 2.36 and 2 at 2.37 Å) [GeS₄, with angles of 98, 104, 106 and 133°]", "S1": "2 Ge at 2.37 Å (133° apart), 1 Bi at 3.13 Å and 2 Ba at 3.44 and 3.52 Å", "S2": "2 Bi at 2.81 Å (102° apart) and 3 Ba (1 at 3.17 and 2 at 3.23 Å)", "S3": "1 Ge at 2.36 Å, 2 Bi at 2.97 Å and 3 Ba (2 at 3.39 and 1 at 3.52 Å)", "S4": "1 Bi at 2.58 Å and 4 Ba (2 at 3.17 and 2 at 3.19 Å)", "S5": "1 Ge at 2.26 Å and 4 Ba (2 at 3.17 and 2 at 3.19 Å)"}, "shortest_distances_of_other_pairs_Å": {"Bi–Ge": 3.73, "Ba–Ge": 3.92, "Ba–Bi": 3.95}, "lowest_mixture_of_other_formulas": [{"formula": "Ba2GeS4", "space_group": "P2_1/m", "share_of_atoms": 0.778, "formation_energy_eV_per_atom": -1.738, "structure_is_by_analogy": true}, {"formula": "Bi2S3", "space_group": "Pnma", "share_of_atoms": 0.185, "formation_energy_eV_per_atom": -0.454, "structure_is_from": "the Materials Project"}, {"formula": "Bi", "share_of_atoms": 0.037}], "energy_above_that_mixture_meV_per_atom": 44}, "notes_on_the_results": {"notes": ["Through its 8 S, Ba1 shares faces with 3 Ba, edges with 3 Ba, 3 Bi and 2 Ge, and corners with 4 Ba, 3 Bi and 2 Ge. Through its 8 S, Ba2 shares faces with 3 Ba, edges with 3 Ba, 3 Bi and 2 Ge, and corners with 4 Ba, 3 Bi and 1 Ge. Through its 6 S, Bi shares edges with 6 Ba, 2 Bi and 2 Ge, and corners with 6 Ba. Through its 4 S, Ge shares edges with 4 Ba and 2 Bi, and corners with 3 Ba and 2 Ge (Ge–S–Ge 133°).", "The formation energy is relative to bcc Ba, rhombohedral Bi, diamond Ge and orthorhombic S₈.", "The Ba₂GeS₄ in the mixture lies 16 meV per atom below a measured form, which is in space group Pnma (COD 1538526).", "No moments survive from a start with parallel spins."], "on_the_method": {"known_error": "On compounds with a large volume per atom in our tests, it missed measured formation enthalpies by 0.06 eV per atom and volumes by 1.7% on average. Its competing phases and elements may have used any of our builds. Put on one zero, their energies agreed within 0.13 meV per atom in nine of ten, but about one magnetic run in fifty ended in another state."}}, "run_times": {"relaxation_and_ground_state": ["The learned potential PET-MAD, first guess at the structure, which DFT may not use (18 atoms): 18 s on 4 vCPUs (AMD EPYC).", "r²SCAN+rVV10 single point (18 atoms, 24 k-points, spin-polarised): 32 s on 4 vCPUs (AMD EPYC).", "r²SCAN+rVV10 single point, 3 runs (18 atoms): from 11 s (80 k-points, light settings) to 18 s (180 k-points) on 16 vCPUs (AMD EPYC), summing to 43 s.", "r²SCAN+rVV10 relaxation (18 atoms, 96 k-points, 6 steps): 56 s on 16 vCPUs (AMD EPYC).", "r²SCAN+rVV10 single point with band energies (18 atoms, 120 k-points, bands at 118 k-points): 35 s on 16 vCPUs (AMD EPYC).", "r²SCAN+rVV10 single point with density of states (18 atoms, 60 k-points, 480-point k-mesh for the density of states): 25 s on 16 vCPUs (AMD EPYC).", "r²SCAN+rVV10+SOC single point with density of states (18 atoms, 60 k-points, 480-point k-mesh for the density of states): 1.9 min on 16 vCPUs (AMD EPYC).", "Together these used 77 vCPU-minutes."]}}